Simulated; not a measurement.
{"material": "Au(111) on ScN(001) (rock salt structure)", "family": "metal films on covalent crystals", "design": {"metal": "Au(111)", "substrate": "ScN(001)"}, "interface": "Au(111) on ScN(001) (rock salt structure)", "metal_structure": "fcc", "model": "A clean film on a clean face, at 0 K. It is strained to a common cell with at least six of its atoms to a layer, and never to a smaller one or a multiple of that, even where the two lattices match, so it usually meets the face at many different sites. The work of adhesion is the work to part them, or twice the metal's surface energy if that is less. The contact angle follows from it by the Young–Dupré equation.", "method": "r²SCAN+rVV10 with PAW at 450 eV, in the DFT code. The learned potential PET-MAD searched for the face's reconstruction and the film's placing, and DFT relaxed the lowest that it found, with the ceramic's lower half held and the film's outer layers rigid. There is no dipole correction. The metal's surface energy is for the film's own strain, by r²SCAN+rVV10, with its own PAW datasets and a smooth cutoff centred on 420 eV. The crystal was strained in the plane as the film is, and its planes' spacing was relaxed. A slab of eight such planes, with one cell in the plane and so no room to reconstruct, was relaxed along its normal, and counted from that crystal. Left free, its planes had moved sideways by under 0.5 Å. With no strain that method gives 1.21 J/m², against 1.22 at 450 eV in the DFT code. Each material's crystal, the ceramic's surface energy and an insulator's band edges were calculated once beforehand, and aren't among this design's timed runs. The crystals and edges are from the DFT code, and a surface energy whose method isn't given above is from the DFT code.", "check_against_measurements": {"summary": "This method failed its check. The work of adhesion was compared with published wetting, mostly read at second hand. Nearly all is of liquid drops, whose works were divided by 0.78, the median ratio of the liquids' measured tensions to the calculated surface energies. On 27 pairs, changes were 0.65 J/m² off, where 0.45 was allowed and predicting none gives 0.61, and the values were 0.7 J/m² too high on average, perhaps because the measured faces were oxidised. Changes of metal on one crystal were 0.44 off, against 0.70, and changes of crystal 0.92, against 0.36. The angle was not scored, and the height and the barrier are unchecked. Only six of the listed crystals were compared, and no film of Sb, Bi or a compound.", "properties": {}}, "warnings": ["A barrier below about 1 eV may be no barrier at all, since r²SCAN's Fermi level stops near its own conduction edge, which lies up to 0.8 eV below HSE06's."], "caution": "Some of these results are doubtful; see the notes after them.", "work_of_adhesion_J_per_m2": 1.15, "work_to_part_J_per_m2": 1.15, "work_to_part_before_sides_relax_J_per_m2": 1.27, "work_to_part_by_PET_MAD_J_per_m2": 0.68, "given_back_as_sides_relax_J_per_m2": {"film": 0.07, "ceramic": 0.06}, "contact_angle_degrees": 83, "metal_surface_energy_J_per_m2": 1.01, "ceramic_surface_energy_mean_of_both_faces_J_per_m2": 1.58, "first_layer_above_highest_ceramic_atom_angstrom": 2.75, "first_layer_to_nearest_ceramic_atom": {"Au–Sc": {"least_angstrom": 3.0, "mean_angstrom": 3.06, "film_atoms": 15, "film_atoms_near_the_least": 15, "near_means_within_angstrom": 0.35}, "Au–N": {"least_angstrom": 2.36, "mean_angstrom": 3.1, "film_atoms": 15, "film_atoms_near_the_least": 3, "near_means_within_angstrom": 0.35}}, "in_the_top_angstrom_of_a_cell_of_the_bare_face": "1 N and 1 Sc", "area_angstrom2": 100.8, "film_principal_strains": [-0.0207, -0.0577], "angle_as_laid_between_film_shortest_in_plane_bond_and_face_shortest_repeat_degrees": 4.4, "k_mesh": [3, 3, 1], "electron_barrier_with_HSE06_edges_eV": 0.47, "ceramic_HSE06_gap_on_its_mesh_eV": 0.91, "barrier_range_over_the_middle_atoms_eV": 0.27, "barrier_definition": "The bulk's HSE06 conduction edge, lined up on the electrostatic potential at the slab's middle atoms, less the slab's r²SCAN+rVV10 Fermi level. The range is the span of those atoms' line-ups. That span is between single sites of a thin, relaxed slab, and isn't the mean's error. In 173 test designs the innermost atoms alone moved the mean by at most about 0.25 eV.", "bulk_HSE06_and_r2SCAN_edges_seconds_on_16_CPUs": 4, "crystals": ["ScN is indexed in Fm-3m, with a = 4.489 Å, as DFT relaxed it. It started from the Crystallography Open Database's entry 1539297, which PET-MAD relaxed first."], "structure_relaxed_by_PET_MAD": {"cell_angstrom": [[3.174, 9.523, 0.0], [-9.523, 3.174, 0.0], [0.0, 0.0, 28.206]], "elements": ["Sc", "Sc", "Sc", "Sc", "Sc", "Sc", "Sc", "Sc", "Sc", "Sc", "N", "N", "N", "N", "N", "N", "N", "N", "N", "N", "Sc", "Sc", "Sc", "Sc", "Sc", "Sc", "Sc", "Sc", "Sc", "Sc", "N", "N", "N", "N", "N", "N", "N", "N", "N", "N", "Sc", "Sc", "Sc", "Sc", "Sc", "Sc", "Sc", "Sc", "Sc", "Sc", "N", "N", "N", "N", "N", "N", "N", "N", "N", "N", "Sc", "Sc", "Sc", "Sc", "Sc", "Sc", "Sc", "Sc", "Sc", "Sc", "N", "N", "N", "N", "N", "N", "N", "N", "N", "N", "Au", "Au", "Au", "Au", "Au", "Au", "Au", "Au", "Au", "Au", "Au", "Au", "Au", "Au", "Au", "Au", "Au", "Au", "Au", "Au", "Au", "Au", "Au", "Au", "Au", "Au", "Au", "Au", "Au", "Au", "Au", "Au", "Au", "Au", "Au", "Au", "Au", "Au", "Au", "Au", "Au", "Au", "Au", "Au", "Au", "Au", "Au", "Au", "Au", "Au", "Au", "Au", "Au", "Au", "Au", "Au", "Au", "Au", "Au", "Au"], "positions_angstrom": [[-4.761, 4.761, 5.506], [-4.761, 7.936, 5.506], [-4.761, 11.11, 5.506], [-1.587, 4.761, 5.506], [-1.587, 7.936, 5.506], [-4.761, 1.587, 5.506], [-7.936, 4.761, 5.506], [-7.936, 7.936, 5.506], [1.587, 7.936, 5.506], [-1.587, 1.587, 5.506], [-6.349, 3.175, 5.5], [-6.349, 6.349, 5.5], [-6.349, 9.523, 5.5], [-3.174, 3.175, 5.5], [-3.174, 6.349, 5.5], [-3.174, 9.523, 5.5], [-0.0, 0.0, 5.5], [-0.0, 3.175, 5.5], [-0.0, 6.349, 5.5], [-0.0, 9.523, 5.5], [-6.349, 3.174, 7.69], [-6.349, 6.349, 7.69], [-6.349, 9.523, 7.69], [-3.174, 3.174, 7.69], [-3.174, 6.349, 7.69], [-3.174, 9.523, 7.69], [0.0, 0.0, 7.69], [0.0, 3.174, 7.69], [0.0, 6.349, 7.69], [-0.0, 9.523, 7.69], [-4.762, 4.762, 7.69], [-4.762, 7.936, 7.69], [-4.762, 11.11, 7.69], [-1.587, 4.762, 7.69], [-1.587, 7.936, 7.69], [-4.762, 1.587, 7.69], [-7.936, 4.762, 7.69], [1.587, 4.762, 7.69], [1.587, 7.936, 7.69], [-1.587, 1.587, 7.69], [-4.762, 4.762, 9.955], [-4.762, 7.936, 9.955], [-4.762, 11.112, 9.956], [-1.588, 4.763, 9.956], [-1.587, 7.938, 9.955], [-4.762, 1.588, 9.955], [-7.936, 4.764, 9.957], [1.587, 4.763, 9.958], [1.586, 7.936, 9.958], [-1.588, 1.587, 9.956], [-6.351, 3.176, 9.937], [-6.351, 6.35, 9.936], [-6.351, 9.524, 9.937], [-3.175, 3.176, 9.935], [-3.175, 6.35, 9.934], [-3.176, 9.524, 9.935], [-0.001, 0.002, 9.939], [0.001, 3.176, 9.938], [0.001, 6.35, 9.937], [0.001, 9.525, 9.938], [-6.348, 3.164, 12.184], [-6.343, 6.343, 12.186], [-6.344, 9.524, 12.187], [-3.177, 3.184, 12.18], [-3.176, 6.349, 12.183], [-3.176, 9.514, 12.18], [-9.524, 3.176, 12.186], [-0.005, 3.174, 12.186], [-0.007, 6.353, 12.187], [-0.004, 9.532, 12.187], [-4.762, 4.762, 12.088], [-4.762, 7.937, 12.089], [-4.763, 11.113, 12.093], [-1.589, 4.765, 12.09], [-1.589, 7.94, 12.09], [-4.763, 1.59, 12.089], [-7.938, 4.767, 12.1], [1.586, 4.763, 12.103], [1.588, 7.934, 12.1], [-1.588, 1.587, 12.094], [-7.289, 16.217, 15.178], [-7.504, 13.466, 15.154], [-4.547, 20.239, 15.057], [-4.755, 17.483, 15.007], [-9.614, 17.704, 15.192], [-9.828, 14.951, 15.202], [-10.046, 12.199, 15.214], [-7.083, 18.97, 15.185], [-11.941, 19.184, 15.179], [-12.151, 16.435, 15.206], [-12.368, 13.685, 15.199], [-9.405, 20.456, 15.189], [-4.963, 14.729, 15.072], [-14.702, 15.156, 15.153], [-11.738, 21.932, 15.168], [-6.381, 17.565, 17.756], [-6.596, 14.812, 17.754], [-6.815, 12.057, 17.749], [-3.858, 18.831, 17.704], [-8.716, 19.048, 17.786], [-8.924, 16.3, 17.784], [-9.135, 13.548, 17.784], [-6.17, 20.316, 17.77], [-11.052, 20.529, 17.789], [-11.26, 17.778, 17.798], [-11.47, 15.025, 17.799], [-8.507, 21.797, 17.794], [-13.591, 19.26, 17.708], [-13.801, 16.51, 17.749], [-14.014, 13.757, 17.778], [-5.49, 18.917, 20.339], [-5.701, 16.166, 20.339], [-5.913, 13.415, 20.339], [-6.124, 10.664, 20.339], [-7.818, 20.398, 20.339], [-8.029, 17.647, 20.339], [-8.241, 14.896, 20.339], [-8.452, 12.145, 20.339], [-10.145, 21.88, 20.339], [-10.357, 19.129, 20.339], [-10.569, 16.378, 20.339], [-10.78, 13.626, 20.339], [-12.685, 20.61, 20.339], [-12.896, 17.859, 20.339], [-13.108, 15.108, 20.339], [-7.324, 16.236, 22.706], [-7.535, 13.485, 22.706], [-4.573, 20.257, 22.706], [-4.784, 17.506, 22.706], [-9.652, 17.718, 22.706], [-9.863, 14.967, 22.706], [-10.075, 12.216, 22.706], [-7.112, 18.988, 22.706], [-11.979, 19.199, 22.706], [-12.191, 16.448, 22.706], [-12.403, 13.697, 22.706], [-9.44, 20.469, 22.706], [-4.996, 14.755, 22.706], [-14.73, 15.178, 22.706], [-11.768, 21.95, 22.706]]}, "structure_relaxed_by_DFT": {"cell_angstrom": [[3.174, 9.523, 0.0], [-9.523, 3.174, 0.0], [0.0, 0.0, 28.206]], "elements": ["Sc", "Sc", "Sc", "Sc", "Sc", "Sc", "Sc", "Sc", "Sc", "Sc", "N", "N", "N", "N", "N", "N", "N", "N", "N", "N", "Sc", "Sc", "Sc", "Sc", "Sc", "Sc", "Sc", "Sc", "Sc", "Sc", "N", "N", "N", "N", "N", "N", "N", "N", "N", "N", "Sc", "Sc", "Sc", "Sc", "Sc", "Sc", "Sc", "Sc", "Sc", "Sc", "N", "N", "N", "N", "N", "N", "N", "N", "N", "N", "Sc", "Sc", "Sc", "Sc", "Sc", "Sc", "Sc", "Sc", "Sc", "Sc", "N", "N", "N", "N", "N", "N", "N", "N", "N", "N", "Au", "Au", "Au", "Au", "Au", "Au", "Au", "Au", "Au", "Au", "Au", "Au", "Au", "Au", "Au", "Au", "Au", "Au", "Au", "Au", "Au", "Au", "Au", "Au", "Au", "Au", "Au", "Au", "Au", "Au", "Au", "Au", "Au", "Au", "Au", "Au", "Au", "Au", "Au", "Au", "Au", "Au", "Au", "Au", "Au", "Au", "Au", "Au", "Au", "Au", "Au", "Au", "Au", "Au", "Au", "Au", "Au", "Au", "Au", "Au"], "positions_angstrom": [[-4.761, 4.761, 5.506], [-4.761, 7.936, 5.506], [-4.761, 11.11, 5.506], [-1.587, 4.761, 5.506], [-1.587, 7.936, 5.506], [-4.761, 1.587, 5.506], [-7.936, 4.761, 5.506], [-7.936, 7.936, 5.506], [1.587, 7.936, 5.506], [-1.587, 1.587, 5.506], [-6.349, 3.175, 5.5], [-6.349, 6.349, 5.5], [-6.349, 9.523, 5.5], [-3.174, 3.175, 5.5], [-3.174, 6.349, 5.5], [-3.174, 9.523, 5.5], [-0.0, 0.0, 5.5], [-0.0, 3.175, 5.5], [-0.0, 6.349, 5.5], [-0.0, 9.523, 5.5], [-6.349, 3.174, 7.69], [-6.349, 6.349, 7.69], [-6.349, 9.523, 7.69], [-3.174, 3.174, 7.69], [-3.174, 6.349, 7.69], [-3.174, 9.523, 7.69], [0.0, 0.0, 7.69], [0.0, 3.174, 7.69], [0.0, 6.349, 7.69], [0.0, 9.523, 7.69], [-4.762, 4.762, 7.69], [-4.762, 7.936, 7.69], [-4.762, 11.11, 7.69], [-1.587, 4.762, 7.69], [-1.587, 7.936, 7.69], [-4.762, 1.587, 7.69], [-7.936, 4.762, 7.69], [1.587, 4.762, 7.69], [1.587, 7.936, 7.69], [-1.587, 1.587, 7.69], [-4.76, 4.757, 9.941], [-4.755, 7.933, 9.937], [-4.755, 11.113, 9.94], [-1.593, 4.763, 9.941], [-1.589, 7.939, 9.943], [-4.761, 1.587, 9.944], [-7.934, 4.763, 9.946], [1.585, 4.761, 9.946], [1.584, 7.935, 9.948], [-1.592, 1.585, 9.944], [-6.353, 3.175, 9.954], [-6.358, 6.348, 9.956], [-6.356, 9.522, 9.956], [-3.175, 3.174, 9.949], [-3.174, 6.348, 9.944], [-3.173, 9.523, 9.946], [-0.001, -0.0, 9.958], [0.005, 3.175, 9.958], [0.008, 6.35, 9.96], [0.006, 9.521, 9.958], [-6.34, 3.15, 12.184], [-6.324, 6.329, 12.17], [-6.315, 9.521, 12.153], [-3.18, 3.194, 12.182], [-3.176, 6.351, 12.176], [-3.17, 9.508, 12.179], [-9.518, 3.175, 12.172], [-0.03, 3.172, 12.169], [-0.031, 6.362, 12.178], [-0.012, 9.549, 12.19], [-4.761, 4.761, 12.099], [-4.758, 7.937, 12.092], [-4.758, 11.115, 12.103], [-1.593, 4.76, 12.099], [-1.591, 7.934, 12.102], [-4.762, 1.586, 12.106], [-7.939, 4.768, 12.141], [1.586, 4.762, 12.148], [1.591, 7.931, 12.151], [-1.588, 1.583, 12.114], [-7.231, 16.27, 15.062], [-7.478, 13.536, 14.894], [-4.521, 20.316, 14.56], [-4.706, 17.522, 14.503], [-9.572, 17.737, 15.009], [-9.802, 14.989, 15.064], [-10.016, 12.237, 15.108], [-7.02, 19.008, 15.119], [-11.903, 19.225, 15.06], [-12.115, 16.475, 15.072], [-12.339, 13.724, 15.035], [-9.367, 20.489, 14.996], [-4.911, 14.747, 14.656], [-14.665, 15.185, 14.928], [-11.7, 21.969, 15.001], [-6.413, 17.577, 17.575], [-6.62, 14.814, 17.501], [-6.851, 12.058, 17.405], [-3.921, 18.843, 17.272], [-8.761, 19.072, 17.551], [-8.955, 16.317, 17.558], [-9.153, 13.561, 17.564], [-6.194, 20.332, 17.568], [-11.111, 20.556, 17.58], [-11.303, 17.803, 17.584], [-11.504, 15.044, 17.578], [-8.548, 21.817, 17.563], [-13.648, 19.274, 17.366], [-13.84, 16.53, 17.495], [-14.061, 13.776, 17.557], [-5.482, 18.892, 20.012], [-5.694, 16.141, 20.012], [-5.905, 13.39, 20.012], [-6.117, 10.639, 20.012], [-7.81, 20.374, 20.012], [-8.022, 17.623, 20.012], [-8.233, 14.872, 20.012], [-8.445, 12.12, 20.012], [-10.138, 21.855, 20.012], [-10.35, 19.104, 20.012], [-10.561, 16.353, 20.012], [-10.773, 13.602, 20.012], [-12.677, 20.585, 20.012], [-12.889, 17.834, 20.012], [-13.101, 15.083, 20.012], [-7.316, 16.212, 22.38], [-7.528, 13.461, 22.38], [-4.565, 20.233, 22.38], [-4.777, 17.482, 22.38], [-9.644, 17.693, 22.38], [-9.856, 14.942, 22.38], [-10.067, 12.191, 22.38], [-7.105, 18.963, 22.38], [-11.972, 19.175, 22.38], [-12.184, 16.424, 22.38], [-12.395, 13.672, 22.38], [-9.432, 20.444, 22.38], [-4.988, 14.73, 22.38], [-14.723, 15.154, 22.38], [-11.76, 21.926, 22.38]]}, "notes_on_the_results": {"warnings": ["With so narrow a gap in HSE06, the slab probably has next to none in r²SCAN, so the barrier means little.", "To fit the cell, the film's area is reduced by over 5%. The metal's surface energy is that strained film's. The comparison with measurements used unstrained ones, so it doesn't test this one.", "The work to part, the contact angle and any cap on the work of adhesion are the strained film's too. A thick film or a drop would shed the strain, and its values would need a less strained cell."]}, "run_times": ["search of a film's placings with PET-MAD (140 atoms): 59 s on 16 vCPUs (AMD EPYC).", "r²SCAN+rVV10 relaxation of a slab, 5 runs (60 to 140 atoms): 59 to 2,038 s each on 16 vCPUs (AMD EPYC, Intel Xeon).", "r²SCAN+rVV10 levels of a slab (140 atoms): 391 s on 16 vCPUs (Intel Xeon).", "r²SCAN+rVV10 relaxation of a metal's crystal and slab, 4 runs (8 atoms): 27 to 69 s each on 16 vCPUs (Intel Xeon)."]}